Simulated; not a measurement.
{"formula": "Zr2N", "space_group": "P-3m1", "property": "optical response and colour of a metal", "method": {"name": "r²SCAN", "program": "dft", "known_error": "In our tests on 21 metals, its reflectance near 633 nm missed the measured one by 4 percentage points in the median, but by 19 to 28 in copper, TiN and AuAl₂, and in an earlier test by 38 in VN."}, "notes": ["The spectrum is that of independent particles, without local fields or spin–orbit coupling. The free electrons' damping isn't calculated, but taken as 0.1 eV. The transitions between bands are smeared by 0.1 eV, and their lifetimes, which would smooth peaks and dips, are left out.", "A reflectance is a flat surface's at normal incidence, and the colour is that of its mirror reflection in daylight. They and ε are means over polarisations. The film is free-standing and has that mean ε, and the sunlight is AM1.5G. The sphere is far smaller than the wavelength, and a value for a range is a mean over photon energy.", "These are the figures of the magnetic order that is given, and can change much with that order. The plasma energy and colour can be far off if the moments are false.", "The lowest plasmon is taken as the first energy at which ε₁ rises through zero with an ε₂ under 2, or under 5 if that zero is sharp. The strongest peak of energy loss can lie far higher. Over 8 eV ε₁ often grazes zero, so the plasmon can be many eV wide, and another zero could have counted. Its energy hasn't been tested against measurement."], "caution": "The crystal's structure or ground state is in some doubt; see the notes after the results.", "structure": {"cell": {"a": 3.28, "c": 5.266}, "sites": [["Zr", "2d", "1/3", "2/3", 0.2412], ["N", "1a", 0, 0, 0]], "relaxed_in": "r²SCAN", "starting_structure": "a calculated one from the Alexandria database"}, "values": {"unscreened_plasma_energy_of_free_electrons_eV": 3.45, "polarisation_of_plasmon_and_onset": "none, as they are those of the mean ε", "lowest_plasmon_eV": 15.67, "interband_onset_eV": null, "reflectance_percent": {"450 nm": 44, "550 nm": 47, "633 nm": 51, "650 nm": 50}, "permittivity_at_633_nm": {"ε1": 2.6, "ε2": 19}, "interband_ε2": {"0.5 eV": 28, "0.75 eV": 27, "1 eV": 23, "1.25 eV": 22, "1.5 eV": 18, "2 eV": 18, "3 eV": 11, "5 eV": 8.4}, "colour_CIELAB": {"L*": 75, "a*": 2, "b*": 4, "C*": 4}, "sunlight_absorbed_by_an_opaque_piece_percent": 49, "daylight_through_a_10_nm_film_percent": 29, "width_of_hyperbolic_range_eV": 0.0, "absorption_of_a_small_sphere_in_water_um2_per_um3": {"400 to 700 nm": 17, "700 to 1350 nm": 5.9}, "mean_interband_ε2_from_800_to_2500_nm": 24}, "ground_state": {"method": "r²SCAN", "program": "dft", "energy_above_hull_meV_per_atom": 38, "magnetic_order": "ferromagnetic", "kind_of_order_is_decided_in_this_method": false}, "notes_on_the_results": {"notes": ["The free electrons' plasma energy is 3.45 eV (3.4 across c and 3.5 along c). The mean ε₁ first rises through zero at 0.70 eV, but with an ε₂ of 31 that is too damped to count as a plasmon. The lowest zero that is sharp, or has little loss, is the plasmon at 15.67 eV.", "Up to 8 eV, the mean ε₂ of the transitions between bands has a local peak of 9.5 at 5.9 eV. It is already over 1 at 0.3 eV, the lowest energy that is looked at, so no onset is given. A clear window, in which it stays under 1 just above the plasmon, is looked for only where the plasmon lies under 5 eV.", "Between 0.5 and 5 eV, a small sphere of it in water absorbs with its most prominent peak at 4.24 eV, where its cross-section for each volume is 43 μm² per μm³ and ε is 1.2 + 7.6i for the polarisation that absorbs most. The sphere's plasmon needs ε₁ near −3.5 and a small ε₂.", "From 2.69 eV to 3.70 eV, ε₁ is negative for one polarisation and positive for another, and that is the widest of several such stretches. But to count as hyperbolic it has to be larger in size than ε₂ in both, and no such range is 0.05 eV wide. Within that stretch it comes nearest at 3.12 eV, where ε is 2.0 + 11i across c and −2.0 + 10i along c.", "The remaining notes are on the crystal's structure and ground state.", "The crystal lies 38 meV per atom above another structure of this formula, one from the Materials Project in space group P4_2/mnm.", "The magnetic order is undecided, since a rougher run with opposed spins, which are slight within the atomic spheres, ended near or below parallel spins and wasn't followed up. DFT often gives a metal weak moments that the real one lacks, so this one's may not be real."]}, "run_times": {"this_property": ["r²SCAN single point with independent-particle optics (3 atoms, 5,200 k-points, 41 bands, k·p interpolation between the k-points, spin-polarised): 2.4 min on 4 vCPUs (AMD EPYC)."]}}